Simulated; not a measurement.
{"formula": "PtAlTaO6", "space_group": "P4_2nm", "property": "refractive index and optical absorption", "method": {"name": "r²SCAN by independent particles, moved to HSE06's gap, without excitons, local fields, phonons or spin–orbit coupling", "program": "dft", "known_error": "In our tests on 54 crystals with direct gaps over 1.2 eV, it missed the refractive index measured below the gap by 3% on average, while Abbe numbers were about a quarter too high, and absorption near the edge was often only half the measured."}, "notes": ["If p, d or f levels of Pt form a band edge, spin–orbit coupling mixes them, which can brighten a weak or forbidden transition, though not one that parity forbids, and can shrink the spread between polarisations.", "If this gap lies between the filled and the empty d levels of Pt, excitations within that shell can absorb light far below it.", "The onsets share the error of HSE06's gap. We have no test on such crystals, and in our tests on nine compounds of Pd, Pt or Ir without moments, none an oxide, fluoride or chloride, HSE06 missed the measured gap by 0.3 eV on average, either way.", "The remaining notes are on the crystal's structure and ground state.", "In our tests on compounds of Rh, Ir, Pd, Pt or Au with oxygen or a halogen, the gap in r²SCAN was typically 30 to 50% narrower than HSE06's, which may itself be too wide."], "caution": "Some of these results are doubtful; see the notes after them.", "structure": {"cell": {"a": 4.58, "c": 9.005}, "sites": [["Pt", "2a", 0, 0, 0], ["Al", "2a", 0, 0, 0.334], ["Ta", "2a", 0, 0, 0.6698], ["O", "4c", 0.1902, 0.1902, 0.4968], ["O", "4c", 0.1906, 0.1906, 0.1745], ["O", "4c", 0.2064, 0.2064, 0.8287]], "relaxed_in": "r²SCAN", "starting_structure": "a calculated one from the Alexandria database"}, "values": {"refractive_index_at_long_wavelengths": 2.29, "electronic_permittivity": 5.26, "refractive_index_at_589_nm": 2.38, "refractive_index_at_589_nm_by_polarisation": {"across c": 2.32, "along c": 2.48}, "birefringence_at_long_wavelengths": 0.144, "birefringence_at_589_nm": 0.156, "abbe_number": 20, "onset_of_direct_absorption_at_1_per_μm_eV": 3.18, "onset_above_band_gap_eV": 0.44, "onset_of_direct_absorption_at_10_per_μm_eV": 4.05, "direct_absorption_at_589_nm_per_μm": 0, "efficiency_of_an_ideal_solar_cell_0.5_μm_thick_by_direct_absorption_percent": 2.4}, "ground_state": {"method": "r²SCAN", "program": "dft", "energy_above_hull_meV_per_atom": 28, "magnetic_order": "none"}, "notes_on_the_results": {"notes": ["Every transition is moved up by 1.26 eV, which makes the least direct gap 2.98 eV, as in HSE06. The band gap in HSE06 is 2.75 eV, and without phonons nothing is absorbed between the two.", "The transition across r²SCAN's least direct gap, at A, is forbidden or nearly so: its Kane energy 2|p|²/m is under 0.01 eV. The first transition at that point whose mean Kane energy is 1 eV or more lies 1.70 eV higher.", "Some polarisation reaches 1 per μm at 3.17 eV, and at 3.30 eV all of them do, a spread of 0.13 eV. By axis, it is first reached at 3.17 eV across c and 3.30 eV along c.", "Up to 10 eV, the mean ε₂, smoothed, has peaks of 8.1 at 6.0 eV and 7.6 at 7.5 eV.", "Sunlight (AM1.5G) offers 3.6 mA/cm² above the band gap of 2.75 eV, of which a film 500 nm thick on a mirror, with no reflection at its front, absorbs 1.1 by direct transitions. With only the radiative loss of a perfect absorber with that gap, a film's efficiency would be 2.4%.", "Spin–orbit coupling, which is left out, widens the least direct gap by 0.07 eV, and may move the onsets by as much."]}, "run_times": {"this_property": ["HSE06 single point with band energies (18 atoms, 72 k-points, bands at 3 k-points): 32 s on 16 vCPUs (AMD EPYC).", "r²SCAN single point with independent-particle optics, 2 runs (18 atoms, 100 k-points): 16 s (1 k-point for the optics, 45 empty bands) and 3.6 min (66 empty bands) on 4 vCPUs (AMD EPYC).", "Together these used 24 vCPU-minutes."]}}